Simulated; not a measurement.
{"step": "Al(CH3)F2* → AlF2* + CH3*", "face": "D0₂₃-ZrAl₃(110)", "about": "Part of a network of reactions for the thermal atomic layer deposition of ZrAl3 on itself. The slab was cut from the crystal at rev-vdW-DF2's lattice (a = 4.007, c = 17.296 Å), and is 8.6 Å thick, with its lowest 57% of atoms held and Al outermost. In rev-vdW-DF2 it had the lowest surface energy of 26 endings of 5 low-index faces that aren't polar, each in its smallest cell, at chemical potentials midway between those of the film's equilibria with its two neighbouring solids. In rev-vdW-DF2's tests of this slab with Cl, CO and an adatom, a finer k-mesh than the energies' moved an energy of adsorption by up to 0.03 eV (1.9%), a wider cell (where the site was the same) by 0.01 eV (0.7%), and more held layers by 0.05 eV (3.6%), where the percentages are of those energies' mean size. The film is taken to be this form of the crystal, though it may grow in another, or be amorphous.", "method": "Plane-wave PAW DFT in our DFT code. rev-vdW-DF2 made the structures and vibrations, from starts that learned potentials proposed, and r²SCAN+rVV10, optB88-vdW and RPBE are single points on those structures. optB88-vdW is close kin to rev-vdW-DF2, so their agreement shows little, and RPBE has no dispersion, so it binds large fragments too weakly. A star marks what is adsorbed. Each fragment is alone in its cell on a clean face, where a film that grows is crowded and rough. Energies are electronic, with no zero-point energy unless they say so. The slab is Al66Zr18, with its lowest 48 atoms held, in a cell of 1.47 nm² by 25 Å, with a dipole correction. Its k-mesh is 2×2 shifted for structures and 3×3 shifted for energies, which are extrapolated from a Gaussian smearing of 0.2 eV. Each energy had a search for lower electronic states. rev-vdW-DF2's also tested for a magnet, and the other methods have spin only where it found one. Wavenumbers are with the slab held still, so by the reduced mass the stretch of a bond to one of its atoms is too low, by up to about half where that atom is much the lighter. Reactants and products are each at their lowest found, and apart, from runs that aren't among those timed here. Free molecules and solids were relaxed in rev-vdW-DF2 too, in cells and meshes of their own, and each method has one cutoff for them and the slab. Atoms count as bonded within 1.22 times the sum of their covalent radii plus 0.1 Å, and hollows of different stacking aren't told apart.", "search": "The learned potential PET-MAD began 18 scans and 40 guesses with the bonds half made, and refined the lowest, which it also tried at 24 other places. Another learned potential climbed from 32 copies of the lowest tops. DFT tried 2 of the lowest paths, and a lower one may exist. Moves between sites and conformers are taken to be faster than the step. One calculator jumped between all these structures, which is the likely cause of any warning on its trajectory's energy.", "known_errors": ["Against 15 barriers of small molecules on Ru, Rh, Ir and NiAl, derived from measurements (three are those of functionals that match molecular beams, one of them RPBE), the mean absolute error was 0.41 eV (46% of the mean size) in rev-vdW-DF2, 0.50 (55%) in r²SCAN+rVV10, 0.35 (39%) in optB88-vdW and 0.16 (18%) in RPBE. On average rev-vdW-DF2 put the 7 from the gas 0.56 eV (77%) too low, the 5 splittings on the surface 0.29 eV (31%) too low and the 3 recombinations 0.28 eV (22%) too high. In rev-vdW-DF2, 29 differences between them of over 0.2 eV (0.87 on average) were 58% off, and 86% had the right sign. So rev-vdW-DF2 missed our pass mark (0.2 eV and 25%, with differences under 50% off and 85% right in sign). RPBE met it. Trends between faces are barely tested. No measured case had a halogen, a precursor or a large ligand, or was on Mo or a silicide.", "In all 26 whole reactions that were checked against tabulated enthalpies (of metal halides, carbonyls and RuO₄), all four methods put the way from the gaseous precursor to the film too far uphill, by a mean 1.6 to 1.9 eV a molecule (47% to 57% of the mean size). Their spread doesn't show this error, and how it's shared among the steps is unknown.", "A random 162 steps were searched again on PET-MAD alone, about three times as hard and from another seed. In rev-vdW-DF2 its top was over 0.1 eV lower (about 14% of a typical barrier) in 24, and that much higher in 11. Only 10 of the lower ones were converged saddles that lead to the products, and those were at most 0.5 eV lower.", "As a test of the program alone, VASP made r²SCAN+rVV10 single points on the same structures for 1099 steps of smaller fragments without spin. Its barriers differed from our DFT code's by a mean 0.004 eV (0.6% of their mean size), and by at most 0.03."], "outcome": "The top is a saddle that was converged on DFT's forces, with a negative curvature along its mode. DFT relaxations from its two sides gave the structures before and after it. Those could stop at 0.05 eV/Å, so either may be a shelf and no true minimum.", "top_above_the_reactants_eV": {"rev-vdW-DF2": 0.43, "r²SCAN+rVV10": 0.44, "optB88-vdW": 0.47, "RPBE": 0.44, "range": "0.04 eV, 9% of their mean size (0.04 eV without RPBE)"}, "top_above_the_free_molecule_eV": {"rev-vdW-DF2": -1.56, "r²SCAN+rVV10": -1.82, "optB88-vdW": -1.54, "RPBE": -0.92, "range": "0.90 eV, 62% of their mean size (0.28 eV without RPBE)", "signs": "agree"}, "reaction_energy_eV": {"rev-vdW-DF2": 0.5, "r²SCAN+rVV10": 0.61, "optB88-vdW": 0.52, "RPBE": 0.41, "range": "0.20 eV, 39% of their mean size (0.11 eV without RPBE)", "signs": "agree"}, "rates": {"about": "By transition-state theory, at kT/h over the highest in free energy of the top and the two sides, with no tunnelling, diffusion or count of equivalent paths. Where two fragments meet, a constant is per site, and is to be multiplied by both coverages. The adsorbate's atoms vibrate harmonically on a rigid slab, with imaginary modes and those under 50 cm⁻¹ raised to that, which understates the entropy of what is loosely bound.", "°C": [200, 300, 400], "forward": {"rev-vdW-DF2_zero_point_change_to_the_top_eV": -0.02, "rev-vdW-DF2_prefactor_over_the_top_at_300_°C_per_s": "6.4e+12", "log10_rate_constant_per_s": {"rev-vdW-DF2": [8.4, 9.2, 9.7], "r²SCAN+rVV10": [7.5, 8.7, 9.6], "optB88-vdW": [8.0, 8.9, 9.5], "RPBE": [8.3, 9.1, 9.7], "range": [0.9, 0.5, 0.2], "range_without_RPBE": [0.9, 0.5, 0.2]}}, "backward": {"rev-vdW-DF2_zero_point_change_to_the_top_eV": 0.0, "rev-vdW-DF2_prefactor_over_the_top_at_300_°C_per_s": "8.5e+11", "log10_rate_constant_per_s": {"rev-vdW-DF2": [12.6, 12.5, 12.4], "r²SCAN+rVV10": [13.0, 13.1, 13.1], "optB88-vdW": [12.5, 12.4, 12.3], "RPBE": [11.6, 11.6, 11.7], "range": [1.4, 1.5, 1.4], "range_without_RPBE": [0.5, 0.7, 0.8]}}, "from_the_gas": {"about": "Of an ideal gas that is trapped at every collision, and then either leaves or takes this step, on 15 sites a nm².", "collisions_per_site_and_s_at_10_Pa": [9000.0, 8200.0, 7600.0], "log10_chance_per_collision": {"rev-vdW-DF2": [0.0, 0.0, 0.0], "r²SCAN+rVV10": [0.0, 0.0, 0.0], "optB88-vdW": [0.0, 0.0, 0.0], "RPBE": [0.0, 0.0, 0.0], "range": [0.0, 0.0, 0.0], "range_without_RPBE": [0.0, 0.0, 0.0]}}}, "in_rev-vdW-DF2": {"apart": {"Al(CH3)F2*": "Al to 2 Al and 1 Zr; F to 1 Al (×2)", "AlF2*": "Al to 4 Al and 1 Zr; F to 1 Al", "CH3*": "C to 1 Al"}, "along_the_path": {"before": {"eV_against_the_top_on_the_structures_mesh": 0.0, "parting_Al1–C2_Å": 2.27, "bonded": "Al to 3 Al and 1 Zr; C to 1 Al; F to 1 Al"}, "top": {"eV_against_the_top_on_the_structures_mesh": 0.0, "parting_Al1–C2_Å": 2.38, "bonded": "Al to 4 Al and 1 Zr; C to 1 Al; F to 1 Al"}, "after": {"eV_against_the_top_on_the_structures_mesh": -0.04, "parting_Al1–C2_Å": 3.17, "bonded": "Al to 4 Al and 1 Zr; C to 1 Al; F to 1 Al"}}, "at_the_top": {"bonds_to_the_slab_Å": {"Al1–Al(s)": [2.69, 2.85, 3.09, 3.16], "Al1–Zr(s)": [2.81], "C2–Al(s)": [2.1], "F6–Al(s)": [1.92]}, "own_bonds_Å": {"Al1–C2": 2.38, "C2–H3": 1.1, "C2–H4": 1.1, "C2–H5": 1.1, "Al1–F6": 1.84, "Al1–F7": 1.68}, "bader_charge_e": -1.24, "bader_charges_e": {"Al1": 1.39, "C2": -0.88, "H3": 0.04, "H4": 0.01, "H5": 0.04, "F6": -0.97, "F7": -0.88}, "work_function_eV": {"clean": 4.21, "with_it": 4.47}, "d_band_centre_of_the_bonded_atoms_when_clean_eV": 1.24, "largest_move_of_a_slab_atom_Å": 0.2, "wavenumbers_cm-1": "74i 64 89 98 120 146 177 223 241 329 400 475 508 651 760 1191 1397 1402 2909 2965 2988", "structure_Å": "Al1 0.00 0.00 1.29; C2 -2.17 0.25 2.24; H3 -3.20 0.56 2.47; H4 -2.12 -0.81 2.54; H5 -1.55 0.84 2.93; F6 0.23 -1.79 1.62; F7 0.80 0.72 2.58; Zr(s) 0.10 0.27 -1.51; Al(s) -0.40 2.76 -0.04; Al(s) -2.35 0.71 0.19; Al(s) 2.69 -0.26 -0.35; Al(s) 0.63 -2.38 -0.16"}}, "notes": ["No barrier was sought between the gas and its adsorbed state.", "In rev-vdW-DF2, r²SCAN+rVV10, optB88-vdW the top lies below the reactants or the products, so the barrier is only the rise to the higher of those."], "run_times": ["a search for a fragment's poses with the learned potential PET-MAD (91 atoms): 762 s on 16 vCPUs (Intel Xeon).", "a search for a step's saddles with the learned potential PET-MAD (91 atoms): 2,614 s on 16 vCPUs (Intel Xeon).", "rev-vdW-DF2 search for a saddle and its ends in our DFT code, with the learned potential PET-MAD choosing the steps (91 atoms): 1,718 s on 16 vCPUs (Intel Xeon).", "rev-vdW-DF2 relaxation of a slab in our DFT code (84 atoms): 34 s on 16 vCPUs (Intel Xeon).", "rev-vdW-DF2 single point on a slab in our DFT code, with a search for lower electronic states, 3 runs (84 to 91 atoms): 63 to 272 s each on 16 vCPUs (AMD EPYC, Intel Xeon).", "r²SCAN+rVV10 single point on a slab in our DFT code, with a search for lower electronic states, 2 runs (84 to 91 atoms): 99 to 147 s each on 16 vCPUs (AMD EPYC).", "optB88-vdW single point on a slab in our DFT code, with a search for lower electronic states, 2 runs (84 to 91 atoms): 51 to 56 s each on 16 vCPUs (AMD EPYC).", "RPBE single point on a slab in our DFT code, with a search for lower electronic states, 2 runs (84 to 91 atoms): 31 to 80 s each on 16 vCPUs (AMD EPYC, Intel Xeon).", "searches for saddles and their ends with a learned potential, and not DFT (91 atoms): 36 s on one shared H100.", "rev-vdW-DF2 force constants of an adsorbate by finite differences in our DFT code, 2 runs (91 atoms): 283 to 823 s each on 16 vCPUs (Intel Xeon)."]}